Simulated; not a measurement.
{"formula": "Zr4ZnAlC2", "space_group": "P-6m2", "property": "plasma frequency and Fermi velocity", "method": {"name": "r²SCAN", "program": "The DFT code and BoltzTraP2 26.3.1", "known_error": "In our tests on 28 metals, its plasma frequencies missed the measured ones by 13% in the median and were mostly too high, most of all in the magnets Fe and FeSn, at 1.7 and 2.6 times the measured."}, "notes": ["BoltzTraP2 interpolated the bands from 132 irreducible k-points. The sums over the Fermi surface are at 300 K, without spin–orbit coupling. The plasma frequency is Drude's, unscreened. All electrons are taken to have one mean free path λ, which isn't calculated. Correlations that make electrons heavier are left out."], "structure": {"cell": {"a": 3.315, "c": 14.496}, "sites": [["Zr", "2g", 0, 0, 0.336], ["Zr", "2h", "1/3", "2/3", 0.1605], ["Zn", "1a", 0, 0, 0], ["Al", "1d", "1/3", "2/3", 0.5], ["C", "2i", "2/3", "1/3", 0.2482]], "relaxed_in": "r²SCAN", "starting_structure": "a calculated one from the Open Quantum Materials Database"}, "values": {"plasma_frequency_eV": 3.71, "rms_fermi_velocity_1e5_m_per_s": 3.59, "resistivity_times_mean_free_path_1e-16_ohm_m2": 16.1, "lowest_plasma_frequency_eV": 1.74, "highest_plasma_frequency_eV": 4.37, "resistivity_times_mean_free_path_along_best_axis_1e-16_ohm_m2": 11.8, "resistivity_times_mean_free_path_along_worst_axis_1e-16_ohm_m2": 57.1}, "ground_state": {"method": "r²SCAN", "program": "dft", "energy_above_hull_meV_per_atom": 92, "magnetic_order": "none"}, "notes_on_the_results": {"notes": ["The plasma frequency is 4.37 eV in the ab plane and 1.74 along c, with a root mean square of 3.71. On their own k-mesh, these sums have 0.71 states per eV and atom at the Fermi level.", "The resistivity times λ is 11.8 × 10⁻¹⁶ Ω m² in the ab plane and 57.1 along c, with a harmonic mean of 16.1."]}, "run_times": {"this_property": ["r²SCAN single point with band energies, 2 runs (8 atoms, 432 k-points): 20 s (bands at 132 k-points) and 36 s (bands at 72 k-points) on 4 vCPUs (Intel Xeon).", "r²SCAN single point with band energies (8 atoms, 432 k-points, bands at 320 k-points): 16 s on 16 vCPUs (Intel Xeon).", "BoltzTraP2, band interpolation and Boltzmann transport, 2 runs (8 atoms, 6 bands): 5 s (72 irreducible k-points) and 5 s (132 irreducible k-points) on 4 vCPUs (AMD EPYC).", "Together these used 8.7 vCPU-minutes."]}}